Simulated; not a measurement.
{"reaction": "Ta(GeH3)Cl4 → TaCl4 + GeH3", "what": "Loss of GeH3 from tetrachloro(germyl)tantalum as a radical, in the gas", "ligands": {"GeH3": "germyl"}, "about": "Each species is calculated as one uncharged molecule in vacuum, in its lowest form found, whatever its form in a real solid, liquid or vapour. Molecules are chosen to fill series, and some have never been made.", "series": ["Loss of X from TaCl4X as a radical, in the gas"], "method": {"program": "The DFT code, in Gaussian basis sets, with all electrons and scalar relativity (X2C).", "structures": "Shapes, conformers and spins were searched with the learned potential OrbMol-v2. The lowest few of each spin were then relaxed in PBE0-D3(BJ), which also gave the harmonic vibrations. That used x2c-TZVPPall on C and H, and the energies' basis on other atoms.", "energies": "Single points on those structures, each with a search for lower electronic states, in x2c-TZVPPall (quadruple zeta from K on) with added diffuse functions, and with no counterpoise correction. Open shells are unrestricted, and so is a singlet where that lowers it. Each species has the spin that is lowest in ωB97M-V, which is the main method. ωB97M(2) is a double hybrid. Its second-order term can fail badly for a partly filled d shell, above all in the first row.", "CCSD(T)": "On restricted Hartree–Fock orbitals, in x2c-TZVPPall, plus MP2's change on going to x2c-QZVPPall with added diffuse functions. Hf to Hg instead have cc-pwCVTZ-PP and cc-pwCVQZ-PP, with core potentials. The valence is correlated, with any shells just under it, and the rest is frozen. It isn't extrapolated to a complete basis.", "thermal_terms": "An ideal gas at 1 bar, of rigid rotors with PBE0-D3(BJ)'s unscaled harmonic vibrations. The entropy of modes under about 100 cm⁻¹ is damped by Grimme's formula. Only one conformer counts, so entropies and free energies of floppy molecules are rough. All the methods share these terms, and the spin–orbit shift.", "charges_and_bond_orders": "Intrinsic charges and spin populations come from the DFT code's own form of intrinsic atomic orbitals, and bond orders are Wiberg–Mayer indices in similar orbitals.", "spin_orbit_coupling": "Its shift is that of self-consistent two-component PBE0, in a triple-zeta basis with spin–orbit core potentials on heavy atoms. A light degenerate radical has its first-order lowering instead, and a free F, Cl or Br atom has its hydride's shift plus that lowering (an atom's from the DFT code's built-in PBE atom)."}, "check_against_measurements": "This reaction counts as unchecked, as the check had too few cases like it. On 30 measured transition metals' bond enthalpies (nearly all to F, Cl or methyl, and none of them to Zr or Hf), ωB97M-V is off by a mean of 18 kJ/mol (4.8%), and passes the marks that were set beforehand.", "check_of_the_search": "Of 139 random reactions that were searched again, with 2.5 times the effort and other random starts, 0 of 263 species and 2 of 32 saddles came out over 4 kJ/mol lower. The largest fall in a barrier was 41 kJ/mol (13%). The reaction enthalpies moved by a mean of 0.1 kJ/mol (0.04%). That leaves out 1 whose repeat hadn't ended.", "products_less_reactants": {"enthalpy_at_298_K_kJ_per_mol": {"ωB97M-V": 160.0, "PBE0-D3(BJ)": 172.1, "r²SCAN-D4": 169.3, "ωB97M(2)": 180.7, "CCSD(T)": 179.3}, "agreement": "The 5 values agree on its sign. They span 21 kJ/mol, or 13% of ωB97M-V's.", "its_parts_kJ_per_mol": {"ωB97M-V electronic energy": 169.8, "spin–orbit shift": -2.1, "PBE0-D3(BJ) zero-point energy": -9.0, "heating to 298 K": 1.2}, "PBE0-D3(BJ)_entropy_at_298_K_J_per_mol_K": 156, "ωB97M-V_Gibbs_energy_at_1_bar_kJ_per_mol": {"298 K": 113, "500 K": 81, "700 K": 49}, "D3(BJ)_dispersion's_part_of_PBE0's_value_kJ_per_mol": 14.0}, "the_broken_bond_in_PBE0-D3(BJ)": {"ligand": "GeH3", "distances_Å": {"Ta–Ge": 2.676}, "bond_order": 0.88, "relaxed_force_constant_N_per_m": 131, "ligand's_intrinsic_charge_e": -0.12, "ligand's_Bader_charge_e": -0.07, "electronic_energy_to_part_the_unrelaxed_fragments_kJ_per_mol": 223, "their_relaxation_afterwards_kJ_per_mol": {"the rest": -40, "the ligand": -1}}, "ceilings_on_the_rate": {"method": "A rough ceiling, as no path was searched: the equilibrium constant, times the rate at which the two products would rejoin if every collision of hard spheres 5 Å across did so, and at most kT/h. A barrier to rejoining, a change of spin or the need to line up makes the real rate lower, perhaps by powers of ten. It's the forward rate alone, in the high-pressure limit, so a small molecule at a reactor's pressure can be far slower, and a surface far faster. The rates aren't checked against measurements, and an error of 10 kJ/mol changes one 8-fold at 300 °C. The methods share their entropies, whose error can be tenfold too, and isn't in the spread.", "200 °C": {"log10_of_the_rate_per_s": {"ωB97M-V": 0.3, "PBE0-D3(BJ)": -1.1, "r²SCAN-D4": -0.8, "ωB97M(2)": -2.0, "CCSD(T)": -1.9}, "spread_across_methods_in_powers_of_ten": 2.3, "in_ωB97M-V": {"set_by": "the products' parting", "ΔH_kJ_per_mol": 158, "log10_of_the_prefactor_of_exp(−ΔH/RT)_per_s": 17.7}}, "300 °C": {"log10_of_the_rate_per_s": {"ωB97M-V": 3.3, "PBE0-D3(BJ)": 2.2, "r²SCAN-D4": 2.5, "ωB97M(2)": 1.4, "CCSD(T)": 1.6}, "spread_across_methods_in_powers_of_ten": 1.9, "in_ωB97M-V": {"set_by": "the products' parting", "ΔH_kJ_per_mol": 157, "log10_of_the_prefactor_of_exp(−ΔH/RT)_per_s": 17.6}}, "400 °C": {"log10_of_the_rate_per_s": {"ωB97M-V": 5.4, "PBE0-D3(BJ)": 4.5, "r²SCAN-D4": 4.7, "ωB97M(2)": 3.8, "CCSD(T)": 3.9}, "spread_across_methods_in_powers_of_ten": 1.6, "in_ωB97M-V": {"set_by": "the products' parting", "ΔH_kJ_per_mol": 155, "log10_of_the_prefactor_of_exp(−ΔH/RT)_per_s": 17.5}}}, "species": [{"species": "Ta(GeH3)Cl4", "name": "tetrachloro(germyl)tantalum", "formula": "H3Cl4GeTa", "spin": "singlet", "starts_relaxed": {"by the learned potential": 16, "by DFT, until clearly higher": 2}, "in_PBE0-D3(BJ)": {"bonds_to_the_centre": [{"ligand": "GeH3", "count": 1, "distances_Å": {"Ta–Ge": 2.676}, "bond_order": 0.88, "relaxed_force_constant_N_per_m": 131, "ligand's_intrinsic_charge_e": -0.12}, {"ligand": "Cl", "count": 2, "distances_Å": {"Ta–Cl": 2.263}, "bond_order": 1.06, "relaxed_force_constant_N_per_m": 254, "ligand's_intrinsic_charge_e": -0.25}, {"ligand": "Cl", "count": 2, "distances_Å": {"Ta–Cl": 2.293}, "bond_order": 0.99, "relaxed_force_constant_N_per_m": 242, "ligand's_intrinsic_charge_e": -0.27}], "angles_degrees": {"Cl–Ta–Cl": [94, 95, 126, 161], "Cl–Ta–Ge": [79, 82, 117]}, "centre's_charge_e": {"intrinsic": 1.16, "Bader": 2.22}, "dipole_moment_D": 0.34, "highest_filled_level_eV": -7.7, "orbital_gap_eV": 4.44, "zero_point_energy_kJ_per_mol": 74.2, "entropy_at_298_K_J_per_mol_K": 456, "strongest_harmonic_infrared_bands_[cm⁻¹,km/mol]": [[377, 204], [779, 274], [2114, 68], [2135, 83], [2149, 98]], "atoms_Å": "Ta 0.000 0.000 0.000; Ge -1.246 -0.353 -2.342; H -2.494 0.536 -2.291; H -1.677 -1.790 -2.628; H -0.359 0.146 -3.485; Cl -1.240 0.787 1.722; Cl 2.210 -0.461 0.076; Cl -0.654 -2.175 0.317; Cl 0.278 2.074 -0.949"}}, {"species": "TaCl4", "name": "tantalum tetrachloride", "formula": "Cl4Ta", "spin": "doublet", "⟨S²⟩_in_ωB97M-V": 0.752, "starts_relaxed": {"by the learned potential": 16, "by DFT, until clearly higher": 5}, "in_PBE0-D3(BJ)": {"bonds_to_the_centre": [{"ligand": "Cl", "count": 4, "distances_Å": {"Ta–Cl": 2.266}, "bond_order": 1.06, "relaxed_force_constant_N_per_m": 278, "ligand's_intrinsic_charge_e": -0.29}], "angles_degrees": {"Cl–Ta–Cl": [103, 124]}, "centre's_charge_e": {"intrinsic": 1.15, "Bader": 2.23}, "centre's_intrinsic_spin_population": 0.91, "dipole_moment_D": 0.0, "highest_filled_level_eV": -5.84, "orbital_gap_eV": 2.72, "zero_point_energy_kJ_per_mol": 12.6, "entropy_at_298_K_J_per_mol_K": 382, "strongest_harmonic_infrared_bands_[cm⁻¹,km/mol]": [[107, 7], [392, 58], [406, 204]], "atoms_Å": "Ta 0.000 0.000 0.000; Cl 0.661 -1.938 -0.971; Cl 1.082 1.975 -0.246; Cl 0.254 -0.437 2.209; Cl -1.998 0.399 -0.992"}}, {"species": "GeH3", "name": "germyl radical", "formula": "H3Ge", "smiles": "[GeH3]", "spin": "doublet", "⟨S²⟩_in_ωB97M-V": 0.751}], "run_times": ["search over shapes, conformers and spins, with the learned potential OrbMol-v2, 3 runs (4 to 9 atoms): 14 to 55 s each on 4 vCPUs (AMD EPYC).", "PBE0-D3(BJ) relaxations and vibrations, in the DFT code (9 atoms): 842 s on 8 vCPUs (AMD EPYC).", "single points in four functionals, with PBE0's charges and bond orders, in the DFT code (9 atoms): 155 s on 8 vCPUs (AMD EPYC).", "PBE0-D3(BJ) relaxations and vibrations, in the DFT code, 2 runs (4 to 5 atoms): 54 to 1,761 s each on 4 vCPUs (AMD EPYC).", "single points in four functionals, with PBE0's charges and bond orders, in the DFT code, 2 runs (4 to 5 atoms): 15 to 140 s each on 4 vCPUs (AMD EPYC).", "PBE0 single points without and with spin–orbit coupling, in the DFT code, 3 runs (4 to 9 atoms): 8 to 47 s each on 4 vCPUs (AMD EPYC).", "CCSD(T) in a triple-zeta basis, and MP2 in a quadruple-zeta one, in the DFT code, 2 runs (5 to 9 atoms): 214 to 308 s each on 16 vCPUs (AMD EPYC).", "CCSD(T) in a triple-zeta basis, and MP2 in a quadruple-zeta one, in the DFT code (4 atoms): 16 s on 4 vCPUs (AMD EPYC).", "PBE0-D3(BJ) single points of the two unrelaxed fragments, in the DFT code (5 atoms): 28 s on 4 vCPUs (AMD EPYC)."]}